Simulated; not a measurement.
{"formula": "ZrTe", "space_group": "P-6m2", "property": "surface energy and work function", "of": {"face": "(0 0 0 1)", "termination": "half a plane of Te, with Zr at 1.94 Å beneath it as cut"}, "method": {"name": "r²SCAN on a slab", "program": "dft", "known_error": "In our r²SCAN tests, work functions were 0.2 eV too low on average and up to 0.7 (37 faces of 16 crystals), and five elements' mean surface energies within 21% of measurement; compounds' are untested."}, "notes": ["The surface stress is rough: in our test on one face of a metal, it went from 0.8 to 1.9 N/m with the mesh and the thickness.", "The cut leaves half of one plane on each side, and a face that ends in a whole plane can have very different values.", "The cut breaks 23.9 Zr–Te (2.93 Å) bonds per nm², for the two new faces together.", "The slab is bare and stoichiometric. A learned potential (PET-OMat) chose its cut and starting positions, from which r²SCAN relaxed it. A reconstruction may have been missed, and no other thickness was tried.", "The values leave out spin–orbit coupling."], "caution": "The crystal's structure or ground state is in some doubt; see the notes after the results.", "values": {"surface_energy_J_per_m2": 1.37, "work_function_eV": 4.62, "tensile_surface_stress_averaged_over_directions_N_per_m": 2.0, "outer_atoms_move_out_from_slab_middle_A": {"Te": 0.0}}, "structure": {"cell": {"a": 3.806, "c": 3.869}, "sites": [["Zr", "1a", 0, 0, 0], ["Te", "1d", "1/3", "2/3", 0.5]], "relaxed_in": "r²SCAN", "starting_structure": "a measured one from the Crystallography Open Database", "slab": {"atoms": 16, "thickness_A": 15.5, "surface_cell": {"a": 3.81, "b": 6.59, "gamma": 90.0}}}, "ground_state": {"method": "r²SCAN", "program": "dft", "energy_above_hull_meV_per_atom": 0, "magnetic_order": "none"}, "notes_on_the_results": {"notes": ["The remaining notes are on the crystal's structure and ground state.", "The ground state's bands, in r²SCAN, touch or overlap only slightly, and that functional can close a real gap."]}, "run_times": {"this_property": ["The learned potential PET-OMat, first guess at the structure, which DFT may not use (2 atoms): 9 s on 4 vCPUs (AMD EPYC).", "The learned potential PET-OMat, screening and relaxations of candidate slabs, 4 runs (at most 112 atoms): from 17 s (1 face) to 67 s (12 faces) on 16 vCPUs (AMD EPYC), summing to 2.1 min.", "r²SCAN relaxation in a fixed cell, 4 runs (cell with vacuum): from 79 s (10 atoms, 100 k-points, 6 steps) to 11 min (32 atoms, 30 k-points, 8 steps) on 16 vCPUs, summing to 15 min.", "r²SCAN single point, 3 runs (cell with vacuum): from 25 s (16 atoms, 126 k-points) to 2.5 min (32 atoms, 70 k-points) on 16 vCPUs (AMD EPYC), summing to 3.6 min.", "r²SCAN single point, 5 runs: from 34 s (2 atoms, 4,410 k-points) to 61 s (4 atoms, 2,450 k-points) on 4 vCPUs (AMD EPYC), summing to 3.8 min.", "Together these used 5.9 vCPU-hours.", "These runs were for 4 cuts of its faces together."]}}